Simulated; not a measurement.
{"formula": "GaVO4", "space_group": "I-4", "property": "lattice thermal conductivity", "of": {"temperature_K": 600}, "method": {"name": "the phonons' Boltzmann equation by relaxation times, with three-phonon and isotope scattering, and wave-like tunnelling between branches, on forces from r²SCAN", "program": "The DFT code and phono3py 4.13, with our own scripts for the force constants", "known_error": "In our tests near 300 K, some in PBEsol, crystals that were too anharmonic for this method or had imaginary modes came out at 0.3 to 4 times the measured value."}, "notes": ["The crystal is taken as perfectly ordered, and any mixing of its elements on one kind of site, as in a solid solution, would usually lower the conductivity, and greatly if their masses differ widely.", "Wavevectors q are in the reciprocal axes of the conventional cell.", "The remaining notes are on the crystal's structure and ground state.", "In our tests on thirteen oxides of pentavalent V, the gap in r²SCAN was from 13% narrower than the measured one to 30% wider, and more often wider."], "caution": "Some of these results are doubtful; see the notes after them.", "values": {"conductivity_W_per_m_K": null}, "structure": {"cell": {"a": 5.391, "c": 8.034}, "sites": [["Ga", "2a", 0, 0, 0], ["V", "2c", 0, 0.5, 0.25], ["O", "8g", 0.0981, 0.2597, 0.1292]], "relaxed_in": "r²SCAN", "starting_structure": "a calculated one, made by putting other elements into a structure from the Materials Project or the Crystallography Open Database and relaxing it with the learned potential PET-OMat"}, "ground_state": {"method": "r²SCAN", "program": "dft", "energy_above_hull_meV_per_atom": 37, "magnetic_order": "none"}, "notes_on_the_results": {"notes": ["The conductivity isn't settled, since the fitted force constants give imaginary phonons, among them one of 13i cm⁻¹ at the zone-boundary point q = (0, 0, 1) (in the Brillouin zone of I-4), with 63% of its kinetic energy on O, 21% on Ga and 16% on V, so the crystal may be unstable at 0 K in this method, though the error from the fit or the k-points can be as large in a soft mode.", "With the imaginary modes simply left out, phono3py gives 1.8 W/(m K) at 600 K, as a mean over directions, with principal values from 1.5 to 2.0. That is by relaxation times and tunnelling, and without four-phonon scattering. It may be far off, and counts as no value. In our test in DFT, five real crystals with modes of up to 110i cm⁻¹ came out at 0.3 to 1.9 times their measured conductivities.", "Its harmonic spectrum, by frozen waves, leaves it unsettled whether any mode is imaginary. The lowest came out at 4i cm⁻¹ at the zone-boundary point q = (0, 0, 1).", "The remaining notes are on the crystal's structure and ground state.", "The crystal lies 37 meV per atom above another structure of this formula, one built by analogy with a form of InVO₄, in space group Cmcm."]}, "run_times": {"this_property": ["Drawing of randomly displaced supercells: 2 s on 4 vCPUs (AMD EPYC).", "r²SCAN single point, 248 runs: from 6 s (18 atoms, 9 k-points) to 26 s (30 atoms, 16 k-points) on 4 vCPUs (AMD EPYC), summing to 50 min.", "r²SCAN DFPT permittivity and Born charges with their ground state (6 atoms, 75 k-points, further k-points of its own for the field's response): 13 s on 4 vCPUs (AMD EPYC).", "phono3py, harmonic phonons, after a fit of force constants to given forces (6 atoms, 1,694 q-points): 44 s on 16 vCPUs (AMD EPYC).", "phono3py, phonon Boltzmann transport by relaxation times with three-phonon scattering, after a fit of force constants to given forces (6 atoms, 1,694 q-points): 2.9 min on 16 vCPUs (AMD EPYC).", "Together these used 4.3 vCPU-hours."]}}